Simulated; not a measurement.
{"formula": "Sr6La4Zn3Ru2O20", "space_group": "P1", "property": "effective masses", "method": {"name": "r²SCAN without spin–orbit coupling or phonons, as the bare bands' conductivity masses, averaged over each edge's carriers at 300 K", "program": "The DFT code and BoltzTraP2 26.3.1"}, "notes": ["A carrier's mass is the harmonic mean over directions.", "The distance to the next band is the least at one k-point, among the states within 0.1 eV of the edge.", "The moments are held in their order, which a real crystal may have lost at 300 K. Another order, even of nearly the same energy, can halve or double a heavy mass.", "Values are capped at 50 mₑ. A heavier mass is only rough, and the interpolation's noise can make it far too light.", "The remaining notes are on the crystal's structure and ground state.", "r²SCAN can choose the wrong magnetic order, or give one to a crystal that really has none."], "caution": "Some of these results are doubtful; see the notes after them.", "structure": {"cell": {"a": 5.551, "b": 6.896, "c": 14.157, "alpha": 85.42, "beta": 78.75, "gamma": 66.28}, "sites": [["Sr", "1a", 0, 0, 0], ["Sr", "1a", 0.0866, 0.4324, 0.3944], ["Sr", "1a", 0.4896, 0.4297, 0.5932], ["Sr", "1a", 0.6025, 0.0023, 0.7914], ["Sr", "1a", 0.7994, 0.0045, 0.3945], ["Sr", "1a", 0.8858, 0.4328, 0.8], ["La", "1a", 0.222, 0.0034, 0.5959], ["La", "1a", 0.2641, 0.4437, 0.0023], ["La", "1a", 0.4137, 0.9988, 0.1849], ["La", "1a", 0.6932, 0.4404, 0.1866], ["Zn", "1a", 0.0357, 0.7354, 0.1951], ["Zn", "1a", 0.6402, 0.724, 0.9943], ["Zn", "1a", 0.8508, 0.7067, 0.595], ["Ru", "1a", 0.245, 0.7158, 0.795], ["Ru", "1a", 0.4433, 0.7174, 0.3949], ["O", "1a", 0.022, 0.3619, 0.5877], ["O", "1a", 0.0572, 0.7109, 0.6954], ["O", "1a", 0.097, 0.0357, 0.7825], ["O", "1a", 0.1475, 0.7285, 0.4934], ["O", "1a", 0.2044, 0.3588, 0.19], ["O", "1a", 0.2496, 0.7179, 0.2959], ["O", "1a", 0.2894, 0.036, 0.3944], ["O", "1a", 0.3492, 0.7098, 0.0975], ["O", "1a", 0.3917, 0.4, 0.8066], ["O", "1a", 0.4326, 0.726, 0.8935], ["O", "1a", 0.4612, 0.0803, 0.0083], ["O", "1a", 0.5475, 0.6996, 0.6983], ["O", "1a", 0.5983, 0.4017, 0.3933], ["O", "1a", 0.6389, 0.0506, 0.5995], ["O", "1a", 0.6409, 0.7175, 0.4915], ["O", "1a", 0.7365, 0.7145, 0.2959], ["O", "1a", 0.8469, 0.0766, 0.1982], ["O", "1a", 0.8414, 0.7188, 0.0968], ["O", "1a", 0.8379, 0.3792, -0.0015], ["O", "1a", 0.9411, 0.7335, 0.891]], "relaxed_in": "r²SCAN", "starting_structure": "a calculated one from the Materials Project"}, "values": {"electron_mass_mₑ": 13, "electron_masses_by_direction_mₑ": {"along [1−10]": 4.9, "at 21° from [110]": "over 50", "at 16° from the normal to the ab plane": "over 50"}, "electron_density_of_states_mass_mₑ": 6.9, "effective_density_of_conduction_states_at_300_K_per_cm3": 4.6e+20, "distance_to_the_next_conduction_band_of_its_spin_eV": 0.01, "hole_mass_mₑ": 1.4, "hole_masses_by_direction_mₑ": {"along a": 0.67, "normal to the ab plane": 1.7, "normal to the ac plane": "over 50"}, "hole_density_of_states_mass_mₑ": 2.7, "effective_density_of_valence_states_at_300_K_per_cm3": 1.1e+20, "distance_to_the_next_valence_band_of_its_spin_eV": 0.23}, "ground_state": {"method": "r²SCAN", "program": "dft", "energy_above_hull_meV_per_atom": 10, "magnetic_order": "antiferromagnetic"}, "notes_on_the_results": {"notes": ["Electrons: 4.93 mₑ along [1−10], 58 at 21° from [110] and 140 at 16° from the normal to the ab plane, with a harmonic mean of 13.2. Their density-of-states mass, with all bands and valleys, is 6.91 mₑ. At the edge's own wavevector, the next band of its spin lies 0.09 eV higher. Among the states within 0.1 eV of the edge, that vertical distance falls to about 0.01 eV.", "Holes: 0.67 mₑ along a, 1.73 normal to the ab plane and 200 normal to the ac plane, with a harmonic mean of 1.44. Their density-of-states mass, with all bands and valleys, is 2.74 mₑ. At the edge's own wavevector, the next band of its spin lies 0.47 eV lower. Among the states within 0.1 eV of the edge, that vertical distance falls to about 0.23 eV.", "The gap of these bands, 0.94 eV, is well under HSE06's, 2.06, so their edges may be other states than the real ones, or have other shapes.", "The magnetic cell is twice as large as the crystal's primitive cell. That folds the bands, so the next band can be the same one, brought from another wavevector.", "The remaining notes are on the crystal's structure and ground state.", "Without a U, the gap in r²SCAN of a compound with moments on an open d shell can be several times too narrow.", "The ground state leaves out spin–orbit coupling, which is strong on Ru, and can change or remove the moments, and with them the order and any gap."], "on_the_method": {"known_error": "We have no test on magnets or on bands as narrow as its electrons', whose masses depend strongly on the functional, and whose real carriers often hop as small polarons."}}, "run_times": {"this_property": ["r²SCAN single point with band energies, 9 runs (70 atoms, 48 k-points, spin-polarised): from 3.1 min (bands at 37 k-points) to 12 min (bands at 160 k-points) on 16 vCPUs (AMD EPYC), summing to 82 min.", "BoltzTraP2, band interpolation and Boltzmann transport (70 atoms, 18 bands, 554 irreducible k-points): 7 s on 4 vCPUs (AMD EPYC).", "Together these used 22 vCPU-hours."]}}